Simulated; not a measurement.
{"material": "amorphous Y₀.₉Ge₀.₁O₁.₅₅ on GaN", "family": "amorphous insulators on GaN and silicon carbide", "design": {"channel": "GaN", "host": "Y", "guest": "Ge", "share": 0.1, "nitrogen": 0}, "what": "one periodic stack of partly crystallised Y₀.₉Ge₀.₁O₁.₅₅ and GaN(0001), with two interfaces", "formula": "Ga120Y36Ge4H18N120O71", "method": "Quenched from the melt with the learned potential PET-MAD, and partly relaxed in r²SCAN with the channel's inner planes held. The barriers use this stack's line-up, HSE06 edges for the channel, and dielectric-dependent PBE0 edges for the vibrating glass. The channel is two mirrored halves, whose backs are capped with hydrogen and face each other across a gap.", "check_against_measurements": {"summary": "Barriers for holes were compared with 18 photoemission values from three groups, mostly of simple oxides on GaN. A change of insulator within one group's values was 0.63 eV off, against 1.03 eV for predicting no change, but among the metal oxides alone it was hardly better than predicting no change. Barriers for electrons failed the same check (1.6 eV off, no better than no change), and oxynitrides, the interface's own dipole and the other properties are unchecked.", "properties": {"barrier for holes": {"bar": "missed, with an error in a change of 0.63 eV, where 0.5 was allowed and predicting no change gives 1.03", "least_change_taken_as_resolved": "0.65 eV"}}, "failed": {"barrier for electrons": "an error in a change of 1.63 eV, against a bar of 0.50 and 1.60 for predicting no change"}}, "known_limit": "Against 12 measured cases on GaN and SiC, ten of this method's conduction edges were within about 0.8 eV, as often high as low. MgO's was about 3 eV too low, and that of an oxide of Al and Ti 1.5 eV too high. So a change in the barrier for electrons between insulators was no better than predicting none.", "caveats": ["By our own rule, a cell is partly crystallised if its cations' strongest Bragg peak is over half a perfect crystal's. Glassy ones have 0.15 to 0.4 of it, and some lie between.", "The hybrid's gaps of these glasses can miss those of real films by about 2 eV either way. Silica's is 9.9 eV against a measured 8.9 (Afanas'ev and Stesmans, 2000), and MgO's barriers on GaN are 2.3 eV for holes and 0.1 for electrons, against a measured 1.2 and 2.8 (Supardan and colleagues, 2019)."], "quench_ps": 13.8, "partly_crystallised": true, "strongest_bragg_peak_of_the_cations": 0.682, "barriers_ev": {"electrons": 1.021, "holes": 1.493}, "r2scan_gap_at_one_k_point_ev": 2.291, "largest_force_left_ev_angstrom": 0.068, "structure_from_learned_potential": {"lattice_angstrom": [[9.567, 5.524, 0.0], [-9.567, 5.524, 0.0], [0.0, 0.0, 45.406]], "sites_fractional": [["Ga", 0.989, 0.4871, 0.6188], ["Ga", 0.1672, 0.8318, 0.6193], ["Ga", 0.001, 0.9996, 0.618], ["Ga", 0.1692, 0.3376, 0.6179], ["Ga", 0.3325, 0.6676, 0.6183], ["Ga", 0.3357, 0.1709, 0.6176], ["Ga", 0.4999, 0.5009, 0.6192], ["Ga", 0.6707, 0.8352, 0.6184], ["Ga", 0.5036, 0.0075, 0.6182], ["Ga", 0.6623, 0.3395, 0.616], ["Ga", 0.8402, 0.6679, 0.6193], ["Ga", 0.8349, 0.1641, 0.6168], ["N", 0.1608, 0.6605, 0.6052], ["N", 0.3331, 0.001, 0.6046], ["N", 0.168, 0.1684, 0.6041], ["N", 0.337, 0.504, 0.6038], ["N", 0.5023, 0.8373, 0.6048], ["N", 0.4963, 0.3363, 0.6026], ["N", 0.6695, 0.6666, 0.6053], ["N", 0.8344, 0.998, 0.603], ["N", 0.6692, 0.1728, 0.6038], ["N", 0.8323, 0.5009, 0.6031], ["N", 0.0036, 0.8346, 0.6041], ["N", 0.0007, 0.3306, 0.6033], ["Ga", 0.1656, 0.6656, 0.5616], ["Ga", 0.333, 0.9999, 0.5612], ["Ga", 0.1667, 0.1669, 0.5611], ["Ga", 0.3342, 0.5006, 0.561], ["Ga", 0.5005, 0.8339, 0.5614], ["Ga", 0.4992, 0.3339, 0.5602], ["Ga", 0.6672, 0.6664, 0.5617], ["Ga", 0.8335, 0.9994, 0.5605], ["Ga", 0.667, 0.1674, 0.5608], ["Ga", 0.8337, 0.5007, 0.5606], ["Ga", 0.0005, 0.8334, 0.5612], ["Ga", 0.0004, 0.3333, 0.5607], ["N", 0.0, 0.5, 0.5466], ["N", 0.1667, 0.8333, 0.5466], ["N", 0.0, 0.0, 0.5466], ["N", 0.1667, 0.3333, 0.5466], ["N", 0.3333, 0.6667, 0.5466], ["N", 0.3333, 0.1667, 0.5466], ["N", 0.5, 0.5, 0.5466], ["N", 0.6667, 0.8333, 0.5466], ["N", 0.5, 0.0, 0.5466], ["N", 0.6667, 0.3333, 0.5466], ["N", 0.8333, 0.6667, 0.5466], ["N", 0.8333, 0.1667, 0.5466], ["Ga", 0.0, 0.5, 0.5035], ["Ga", 0.1667, 0.8333, 0.5035], ["Ga", 0.0, 0.0, 0.5035], ["Ga", 0.1667, 0.3333, 0.5035], ["Ga", 0.3333, 0.6667, 0.5035], ["Ga", 0.3333, 0.1667, 0.5035], ["Ga", 0.5, 0.5, 0.5035], ["Ga", 0.6667, 0.8333, 0.5035], ["Ga", 0.5, 0.0, 0.5035], ["Ga", 0.6667, 0.3333, 0.5035], ["Ga", 0.8333, 0.6667, 0.5035], ["Ga", 0.8333, 0.1667, 0.5035], ["N", 0.1667, 0.6667, 0.4894], ["N", 0.3333, 1.0, 0.4894], ["N", 0.1667, 0.1667, 0.4894], ["N", 0.3333, 0.5, 0.4894], ["N", 0.5, 0.8333, 0.4894], ["N", 0.5, 0.3333, 0.4894], ["N", 0.6667, 0.6667, 0.4894], ["N", 0.8333, 1.0, 0.4894], ["N", 0.6667, 0.1667, 0.4894], ["N", 0.8333, 0.5, 0.4894], ["N", 0.0, 0.8333, 0.4894], ["N", 1.0, 0.3333, 0.4894], ["Ga", 0.1667, 0.6667, 0.4463], ["Ga", 0.3333, 1.0, 0.4463], ["Ga", 0.1667, 0.1667, 0.4463], ["Ga", 0.3333, 0.5, 0.4463], ["Ga", 0.5, 0.8333, 0.4463], ["Ga", 0.5, 0.3333, 0.4463], ["Ga", 0.6667, 0.6667, 0.4463], ["Ga", 0.8333, 1.0, 0.4463], ["Ga", 0.6667, 0.1667, 0.4463], ["Ga", 0.8333, 0.5, 0.4463], ["Ga", 0.0, 0.8333, 0.4463], ["Ga", 1.0, 0.3333, 0.4463], ["N", 0.0, 0.5, 0.4322], ["N", 0.1667, 0.8333, 0.4322], ["N", 0.0, 0.0, 0.4322], ["N", 0.1667, 0.3333, 0.4322], ["N", 0.3333, 0.6667, 0.4322], ["N", 0.3333, 0.1667, 0.4322], ["N", 0.5, 0.5, 0.4322], ["N", 0.6667, 0.8333, 0.4322], ["N", 0.5, 0.0, 0.4322], ["N", 0.6667, 0.3333, 0.4322], ["N", 0.8333, 0.6667, 0.4322], ["N", 0.8333, 0.1667, 0.4322], ["Ga", 0.0, 0.5, 0.3891], ["Ga", 0.1667, 0.8333, 0.3891], ["Ga", 0.0, 0.0, 0.3891], ["Ga", 0.1667, 0.3333, 0.3891], ["Ga", 0.3333, 0.6667, 0.3891], ["Ga", 0.3333, 0.1667, 0.3891], ["Ga", 0.5, 0.5, 0.3891], ["Ga", 0.6667, 0.8333, 0.3891], ["Ga", 0.5, 0.0, 0.3891], ["Ga", 0.6667, 0.3333, 0.3891], ["Ga", 0.8333, 0.6667, 0.3891], ["Ga", 0.8333, 0.1667, 0.3891], ["N", 0.1667, 0.6667, 0.375], ["N", 0.3333, 1.0, 0.375], ["N", 0.1667, 0.1667, 0.375], ["N", 0.3333, 0.5, 0.375], ["N", 0.5, 0.8333, 0.375], ["N", 0.5, 0.3333, 0.375], ["N", 0.6667, 0.6667, 0.375], ["N", 0.8333, 1.0, 0.375], ["N", 0.6667, 0.1667, 0.375], ["N", 0.8333, 0.5, 0.375], ["N", 0.0, 0.8333, 0.375], ["N", 1.0, 0.3333, 0.375], ["H", 0.3333, 1.0, 0.3526], ["H", 0.1667, 0.1667, 0.3526], ["H", 0.3333, 0.5, 0.3526], ["H", 0.5, 0.8333, 0.3526], ["H", 0.6667, 0.6667, 0.3526], ["H", 0.6667, 0.1667, 0.3526], ["H", 0.8333, 0.5, 0.3526], ["H", 0.0, 0.8333, 0.3526], ["H", 1.0, 0.3333, 0.3526], ["Ga", 0.9989, 0.4959, 0.0102], ["Ga", 0.1622, 0.829, 0.9983], ["Ga", 0.9979, 0.9951, 0.9975], ["Ga", 0.1659, 0.3337, 0.9985], ["Ga", 0.339, 0.672, 0.9993], ["Ga", 0.3326, 0.1675, 0.9996], ["Ga", 0.4955, 0.4993, 0.9986], ["Ga", 0.6692, 0.8311, 0.9991], ["Ga", 0.5004, 0.0029, 0.9987], ["Ga", 0.6607, 0.3315, 0.9985], ["Ga", 0.8344, 0.6619, 0.9997], ["Ga", 0.8303, 0.1665, 0.0014], ["N", 0.167, 0.666, 0.014], ["N", 0.3296, 0.9958, 0.0131], ["N", 0.1629, 0.165, 0.0128], ["N", 0.3297, 0.501, 0.0139], ["N", 0.5047, 0.8378, 0.0137], ["N", 0.498, 0.3345, 0.0143], ["N", 0.6671, 0.6629, 0.0134], ["N", 0.8339, 0.9996, 0.0136], ["N", 0.6641, 0.1679, 0.0143], ["N", 0.8302, 0.4948, 0.0149], ["N", 0.999, 0.8311, 0.0137], ["N", 0.0003, 0.33, 0.0157], ["Ga", 0.1697, 0.6696, 0.0579], ["Ga", 0.3333, 0.9998, 0.0563], ["Ga", 0.166, 0.1661, 0.0562], ["Ga", 0.333, 0.4999, 0.0566], ["Ga", 0.5016, 0.8348, 0.0566], ["Ga", 0.4995, 0.3337, 0.0567], ["Ga", 0.666, 0.6659, 0.0565], ["Ga", 0.8336, 0.9991, 0.0566], ["Ga", 0.6657, 0.1668, 0.0569], ["Ga", 0.83, 0.4992, 0.0583], ["Ga", 0.0003, 0.8338, 0.0566], ["Ga", 0.0006, 0.3304, 0.0587], ["N", 0.0, 0.5, 0.0713], ["N", 0.1667, 0.8333, 0.0713], ["N", 0.0, 0.0, 0.0713], ["N", 0.1667, 0.3333, 0.0713], ["N", 0.3333, 0.6667, 0.0713], ["N", 0.3333, 0.1667, 0.0713], ["N", 0.5, 0.5, 0.0713], ["N", 0.6667, 0.8333, 0.0713], ["N", 0.5, 0.0, 0.0713], ["N", 0.6667, 0.3333, 0.0713], ["N", 0.8333, 0.6667, 0.0713], ["N", 0.8333, 0.1667, 0.0713], ["Ga", 0.0, 0.5, 0.1144], ["Ga", 0.1667, 0.8333, 0.1144], ["Ga", 0.0, 0.0, 0.1144], ["Ga", 0.1667, 0.3333, 0.1144], ["Ga", 0.3333, 0.6667, 0.1144], ["Ga", 0.3333, 0.1667, 0.1144], ["Ga", 0.5, 0.5, 0.1144], ["Ga", 0.6667, 0.8333, 0.1144], ["Ga", 0.5, 0.0, 0.1144], ["Ga", 0.6667, 0.3333, 0.1144], ["Ga", 0.8333, 0.6667, 0.1144], ["Ga", 0.8333, 0.1667, 0.1144], ["N", 0.1667, 0.6667, 0.1285], ["N", 0.3333, 1.0, 0.1285], ["N", 0.1667, 0.1667, 0.1285], ["N", 0.3333, 0.5, 0.1285], ["N", 0.5, 0.8333, 0.1285], ["N", 0.5, 0.3333, 0.1285], ["N", 0.6667, 0.6667, 0.1285], ["N", 0.8333, 1.0, 0.1285], ["N", 0.6667, 0.1667, 0.1285], ["N", 0.8333, 0.5, 0.1285], ["N", 0.0, 0.8333, 0.1285], ["N", 1.0, 0.3333, 0.1285], ["Ga", 0.1667, 0.6667, 0.1716], ["Ga", 0.3333, 1.0, 0.1716], ["Ga", 0.1667, 0.1667, 0.1716], ["Ga", 0.3333, 0.5, 0.1716], ["Ga", 0.5, 0.8333, 0.1716], ["Ga", 0.5, 0.3333, 0.1716], ["Ga", 0.6667, 0.6667, 0.1716], ["Ga", 0.8333, 1.0, 0.1716], ["Ga", 0.6667, 0.1667, 0.1716], ["Ga", 0.8333, 0.5, 0.1716], ["Ga", 0.0, 0.8333, 0.1716], ["Ga", 1.0, 0.3333, 0.1716], ["N", 0.0, 0.5, 0.1857], ["N", 0.1667, 0.8333, 0.1857], ["N", 0.0, 0.0, 0.1857], ["N", 0.1667, 0.3333, 0.1857], ["N", 0.3333, 0.6667, 0.1857], ["N", 0.3333, 0.1667, 0.1857], ["N", 0.5, 0.5, 0.1857], ["N", 0.6667, 0.8333, 0.1857], ["N", 0.5, 0.0, 0.1857], ["N", 0.6667, 0.3333, 0.1857], ["N", 0.8333, 0.6667, 0.1857], ["N", 0.8333, 0.1667, 0.1857], ["Ga", 0.0, 0.5, 0.2288], ["Ga", 0.1667, 0.8333, 0.2288], ["Ga", 0.0, 0.0, 0.2288], ["Ga", 0.1667, 0.3333, 0.2288], ["Ga", 0.3333, 0.6667, 0.2288], ["Ga", 0.3333, 0.1667, 0.2288], ["Ga", 0.5, 0.5, 0.2288], ["Ga", 0.6667, 0.8333, 0.2288], ["Ga", 0.5, 0.0, 0.2288], ["Ga", 0.6667, 0.3333, 0.2288], ["Ga", 0.8333, 0.6667, 0.2288], ["Ga", 0.8333, 0.1667, 0.2288], ["N", 0.1667, 0.6667, 0.2429], ["N", 0.3333, 1.0, 0.2429], ["N", 0.1667, 0.1667, 0.2429], ["N", 0.3333, 0.5, 0.2429], ["N", 0.5, 0.8333, 0.2429], ["N", 0.5, 0.3333, 0.2429], ["N", 0.6667, 0.6667, 0.2429], ["N", 0.8333, 1.0, 0.2429], ["N", 0.6667, 0.1667, 0.2429], ["N", 0.8333, 0.5, 0.2429], ["N", 0.0, 0.8333, 0.2429], ["N", 1.0, 0.3333, 0.2429], ["H", 0.3333, 1.0, 0.2654], ["H", 0.1667, 0.1667, 0.2654], ["H", 0.3333, 0.5, 0.2654], ["H", 0.5, 0.8333, 0.2654], ["H", 0.6667, 0.6667, 0.2654], ["H", 0.6667, 0.1667, 0.2654], ["H", 0.8333, 0.5, 0.2654], ["H", 0.0, 0.8333, 0.2654], ["H", 1.0, 0.3333, 0.2654], ["Y", 0.3035, 0.9887, 0.9339], ["Y", 0.8491, 0.0341, 0.8656], ["O", 0.1865, 0.3546, 0.6579], ["O", 0.3505, 0.1902, 0.6594], ["Y", 0.0109, 0.5975, 0.935], ["O", 0.6811, 0.8362, 0.6598], ["O", 0.157, 0.5733, 0.9044], ["O", 0.7988, 0.3086, 0.7267], ["Y", 0.3045, 0.5184, 0.9324], ["Y", 0.5108, 0.8546, 0.6821], ["Y", 0.487, 0.3446, 0.813], ["O", 0.8434, 0.2015, 0.8408], ["Y", 0.6501, 0.8435, 0.7476], ["Ge", 0.0157, 0.8214, 0.8749], ["Y", 0.2914, 0.5131, 0.8053], ["O", 0.429, 0.941, 0.9008], ["O", 0.8322, 0.6326, 0.781], ["O", 0.3835, 0.9173, 0.8338], ["Y", 0.264, 0.715, 0.7499], ["O", 0.1516, 0.7949, 0.7799], ["O", 0.641, 0.4753, 0.7088], ["O", 0.3543, 0.6991, 0.9595], ["O", 0.8771, 0.9188, 0.781], ["O", 0.4477, 0.6973, 0.9], ["Y", 0.5887, 0.1137, 0.7434], ["O", 0.464, 0.4909, 0.9591], ["O", 0.9424, 0.6766, 0.8987], ["O", 0.8672, 0.452, 0.8427], ["O", 0.6372, 0.3499, 0.6564], ["O", 0.7534, 0.0397, 0.9091], ["O", 0.5077, 0.0207, 0.9576], ["O", 0.979, 0.7655, 0.8371], ["Y", 0.3258, 0.0032, 0.6872], ["O", 0.511, 0.0282, 0.6589], ["O", 0.9562, 0.6548, 0.7258], ["O", 0.3599, 0.3412, 0.7067], ["O", 0.1588, 0.057, 0.7801], ["O", 0.5968, 0.2775, 0.8962], ["O", 0.1433, 0.5636, 0.8389], ["Y", 0.0056, 0.8532, 0.7474], ["O", 0.1321, 0.5265, 0.7764], ["Y", 0.3036, 0.7385, 0.8708], ["Y", 0.7887, 0.7379, 0.8162], ["Y", 0.5007, 0.5785, 0.8692], ["O", 0.5042, 0.496, 0.6612], ["O", 0.3183, 0.1401, 0.9], ["O", 0.0425, 0.2396, 0.784], ["Y", 0.5357, 0.8742, 0.814], ["O", 0.3439, 0.4023, 0.8397], ["O", 0.0401, 0.2281, 0.888], ["Y", 0.0132, 0.4059, 0.8724], ["Y", 0.2271, 0.2246, 0.869], ["O", 0.334, 0.1519, 0.836], ["O", 0.8647, 0.6705, 0.6596], ["Y", 0.0042, 0.3432, 0.7457], ["O", 0.9366, 0.4431, 0.6583], ["O", 0.1623, 0.5474, 0.7155], ["O", 0.4386, 0.7194, 0.7768], ["Y", 0.165, 0.1804, 0.6834], ["Y", 0.2054, 0.9435, 0.818], ["Ge", 0.0212, 0.0822, 0.7952], ["Y", 0.7531, 0.4674, 0.7473], ["O", 0.1932, 0.887, 0.8723], ["O", 0.6552, 0.582, 0.9036], ["O", 0.3939, 0.9054, 0.7214], ["O", 0.7051, 0.8588, 0.838], ["O", 0.8589, 0.6434, 0.96], ["O", 0.0053, 0.0109, 0.6583], ["Y", 0.4782, 0.3427, 0.9297], ["O", 0.8206, 0.8394, 0.7203], ["O", 0.0214, 0.199, 0.7146], ["O", 0.1529, 0.8022, 0.9576], ["O", 0.6778, 0.0069, 0.7141], ["O", 0.8747, 0.4026, 0.9081], ["Y", 0.4514, 0.0978, 0.8679], ["O", 0.8403, 0.3654, 0.7863], ["O", 0.8431, 0.1952, 0.9617], ["O", 0.9376, 0.9116, 0.8901], ["Y", 0.5401, 0.8648, 0.9316], ["O", 0.5095, 0.2021, 0.7053], ["Y", 0.7397, 0.2562, 0.6791], ["O", 0.8192, 0.1428, 0.6568], ["Y", 0.7471, 0.4789, 0.879], ["O", 0.141, 0.3377, 0.9582], ["O", 0.3385, 0.1672, 0.9597], ["O", 0.376, 0.3963, 0.7793], ["Y", 0.0273, 0.6326, 0.683], ["O", 0.1783, 0.8254, 0.6602], ["Y", 0.3178, 0.5159, 0.6899], ["Y", 0.7033, 0.2117, 0.9302], ["O", 0.6453, 0.5367, 0.839], ["O", 0.3447, 0.6752, 0.6587], ["Y", 0.9759, 0.1478, 0.9352], ["O", 0.6042, 0.2296, 0.8298], ["O", 0.6548, 0.3387, 0.9585], ["O", 0.6386, 0.0041, 0.7754], ["O", 0.5355, 0.2662, 0.7672], ["Ge", 0.7779, 0.2925, 0.8214], ["Y", 0.7037, 0.6713, 0.6862], ["Y", 0.806, 0.7631, 0.9318], ["O", 0.1826, 0.0282, 0.7184], ["Ge", 0.506, 0.3456, 0.6829], ["O", 0.0334, 0.059, 0.8336], ["Y", 0.3349, 0.2309, 0.749], ["Y", 0.009, 0.5872, 0.8046], ["O", 0.6792, 0.8206, 0.9586], ["Y", 0.8547, 0.0197, 0.689], ["O", 0.4196, 0.6788, 0.8387], ["O", 0.9821, 0.9775, 0.9567], ["O", 0.3556, 0.4051, 0.8994], ["O", 0.5132, 0.6957, 0.7123]]}, "structure_after_r2scan": {"lattice_angstrom": [[9.567, 5.524, 0.0], [-9.567, 5.524, 0.0], [0.0, 0.0, 45.406]], "sites_fractional": [["Ga", 0.989, 0.4871, 0.6186], ["Ga", 0.1671, 0.8318, 0.6191], ["Ga", 0.0009, 0.9996, 0.6179], ["Ga", 0.1691, 0.3374, 0.6179], ["Ga", 0.3323, 0.6672, 0.6182], ["Ga", 0.3354, 0.1705, 0.6175], ["Ga", 0.4998, 0.5003, 0.6191], ["Ga", 0.6705, 0.8346, 0.6183], ["Ga", 0.5032, 0.0073, 0.6182], ["Ga", 0.6621, 0.339, 0.616], ["Ga", 0.8399, 0.6675, 0.6192], ["Ga", 0.8344, 0.1636, 0.6168], ["N", 0.1607, 0.6604, 0.6053], ["N", 0.333, 0.0011, 0.6045], ["N", 0.1679, 0.1685, 0.6041], ["N", 0.337, 0.5039, 0.6039], ["N", 0.5023, 0.8371, 0.6049], ["N", 0.4962, 0.336, 0.6027], ["N", 0.6694, 0.6662, 0.6053], ["N", 0.8342, 0.9979, 0.6031], ["N", 0.6692, 0.1726, 0.6038], ["N", 0.832, 0.5005, 0.6031], ["N", 0.0033, 0.8345, 0.6041], ["N", 0.0005, 0.3304, 0.6034], ["Ga", 0.1654, 0.6655, 0.5616], ["Ga", 0.333, 1.0, 0.5612], ["Ga", 0.1667, 0.167, 0.5611], ["Ga", 0.3342, 0.5006, 0.561], ["Ga", 0.5006, 0.834, 0.5614], ["Ga", 0.4991, 0.3339, 0.5602], ["Ga", 0.6672, 0.6663, 0.5616], ["Ga", 0.8335, 0.9995, 0.5606], ["Ga", 0.667, 0.1675, 0.5608], ["Ga", 0.8336, 0.5007, 0.5606], ["Ga", 0.0004, 0.8334, 0.5612], ["Ga", 0.0004, 0.3333, 0.5607], ["N", 0.0, 0.5, 0.5466], ["N", 0.1667, 0.8333, 0.5466], ["N", 0.0, 0.0, 0.5466], ["N", 0.1667, 0.3333, 0.5466], ["N", 0.3333, 0.6667, 0.5466], ["N", 0.3333, 0.1667, 0.5466], ["N", 0.5, 0.5, 0.5466], ["N", 0.6667, 0.8333, 0.5466], ["N", 0.5, 0.0, 0.5466], ["N", 0.6667, 0.3333, 0.5466], ["N", 0.8333, 0.6667, 0.5466], ["N", 0.8333, 0.1667, 0.5466], ["Ga", 0.0, 0.5, 0.5035], ["Ga", 0.1667, 0.8333, 0.5035], ["Ga", 0.0, 0.0, 0.5035], ["Ga", 0.1667, 0.3333, 0.5035], ["Ga", 0.3333, 0.6667, 0.5035], ["Ga", 0.3333, 0.1667, 0.5035], ["Ga", 0.5, 0.5, 0.5035], ["Ga", 0.6667, 0.8333, 0.5035], ["Ga", 0.5, 0.0, 0.5035], ["Ga", 0.6667, 0.3333, 0.5035], ["Ga", 0.8333, 0.6667, 0.5035], ["Ga", 0.8333, 0.1667, 0.5035], ["N", 0.1667, 0.6667, 0.4894], ["N", 0.3333, 1.0, 0.4894], ["N", 0.1667, 0.1667, 0.4894], ["N", 0.3333, 0.5, 0.4894], ["N", 0.5, 0.8333, 0.4894], ["N", 0.5, 0.3333, 0.4894], ["N", 0.6667, 0.6667, 0.4894], ["N", 0.8333, 1.0, 0.4894], ["N", 0.6667, 0.1667, 0.4894], ["N", 0.8333, 0.5, 0.4894], ["N", 0.0, 0.8333, 0.4894], ["N", 1.0, 0.3333, 0.4894], ["Ga", 0.1667, 0.6667, 0.4463], ["Ga", 0.3333, 1.0, 0.4463], ["Ga", 0.1667, 0.1667, 0.4463], ["Ga", 0.3333, 0.5, 0.4463], ["Ga", 0.5, 0.8333, 0.4463], ["Ga", 0.5, 0.3333, 0.4463], ["Ga", 0.6667, 0.6667, 0.4463], ["Ga", 0.8333, 1.0, 0.4463], ["Ga", 0.6667, 0.1667, 0.4463], ["Ga", 0.8333, 0.5, 0.4463], ["Ga", 0.0, 0.8333, 0.4463], ["Ga", 1.0, 0.3333, 0.4463], ["N", 0.0, 0.5, 0.4322], ["N", 0.1667, 0.8333, 0.4322], ["N", 0.0, 0.0, 0.4322], ["N", 0.1667, 0.3333, 0.4322], ["N", 0.3333, 0.6667, 0.4322], ["N", 0.3333, 0.1667, 0.4322], ["N", 0.5, 0.5, 0.4322], ["N", 0.6667, 0.8333, 0.4322], ["N", 0.5, 0.0, 0.4322], ["N", 0.6667, 0.3333, 0.4322], ["N", 0.8333, 0.6667, 0.4322], ["N", 0.8333, 0.1667, 0.4322], ["Ga", 0.0, 0.5, 0.3891], ["Ga", 0.1667, 0.8333, 0.3891], ["Ga", 0.0, 0.0, 0.3891], ["Ga", 0.1667, 0.3333, 0.3891], ["Ga", 0.3333, 0.6667, 0.3891], ["Ga", 0.3333, 0.1667, 0.3891], ["Ga", 0.5, 0.5, 0.3891], ["Ga", 0.6667, 0.8333, 0.3891], ["Ga", 0.5, 0.0, 0.3891], ["Ga", 0.6667, 0.3333, 0.3891], ["Ga", 0.8333, 0.6667, 0.3891], ["Ga", 0.8333, 0.1667, 0.3891], ["N", 0.1667, 0.6667, 0.375], ["N", 0.3333, 1.0, 0.375], ["N", 0.1667, 0.1667, 0.375], ["N", 0.3333, 0.5, 0.375], ["N", 0.5, 0.8333, 0.375], ["N", 0.5, 0.3333, 0.375], ["N", 0.6667, 0.6667, 0.375], ["N", 0.8333, 1.0, 0.375], ["N", 0.6667, 0.1667, 0.375], ["N", 0.8333, 0.5, 0.375], ["N", 0.0, 0.8333, 0.375], ["N", 1.0, 0.3333, 0.375], ["H", 0.3333, 1.0, 0.3526], ["H", 0.1667, 0.1667, 0.3526], ["H", 0.3333, 0.5, 0.3526], ["H", 0.5, 0.8333, 0.3526], ["H", 0.6667, 0.6667, 0.3526], ["H", 0.6667, 0.1667, 0.3526], ["H", 0.8333, 0.5, 0.3526], ["H", 0.0, 0.8333, 0.3526], ["H", 1.0, 0.3333, 0.3526], ["Ga", 0.999, 0.4959, 0.0103], ["Ga", 0.1623, 0.8296, 0.9983], ["Ga", 0.9978, 0.9958, 0.9976], ["Ga", 0.1662, 0.3345, 0.9986], ["Ga", 0.339, 0.6722, 0.9992], ["Ga", 0.3329, 0.1678, 0.9995], ["Ga", 0.4957, 0.4994, 0.9985], ["Ga", 0.6696, 0.8309, 0.999], ["Ga", 0.5012, 0.0032, 0.9988], ["Ga", 0.6609, 0.3317, 0.9985], ["Ga", 0.8348, 0.6622, 0.9994], ["Ga", 0.8305, 0.1668, 0.0013], ["N", 0.1673, 0.6665, 0.0139], ["N", 0.3303, 0.9963, 0.013], ["N", 0.1636, 0.1657, 0.0128], ["N", 0.3304, 0.5016, 0.0139], ["N", 0.5051, 0.8378, 0.0136], ["N", 0.4981, 0.3346, 0.0142], ["N", 0.6674, 0.6629, 0.0133], ["N", 0.8339, 0.9998, 0.0136], ["N", 0.6645, 0.1683, 0.0143], ["N", 0.8304, 0.4953, 0.0148], ["N", 0.9992, 0.8317, 0.0136], ["N", 0.0004, 0.3301, 0.0157], ["Ga", 0.1699, 0.6698, 0.0578], ["Ga", 0.3334, 0.9999, 0.0563], ["Ga", 0.166, 0.1661, 0.0561], ["Ga", 0.3331, 0.5, 0.0566], ["Ga", 0.5018, 0.8349, 0.0565], ["Ga", 0.4994, 0.3338, 0.0567], ["Ga", 0.6661, 0.6659, 0.0564], ["Ga", 0.8335, 0.9992, 0.0565], ["Ga", 0.6657, 0.1668, 0.0569], ["Ga", 0.8298, 0.4993, 0.0581], ["Ga", 0.0001, 0.8339, 0.0565], ["Ga", 0.0005, 0.3303, 0.0586], ["N", 0.0, 0.5, 0.0713], ["N", 0.1667, 0.8333, 0.0713], ["N", 0.0, 0.0, 0.0713], ["N", 0.1667, 0.3333, 0.0713], ["N", 0.3333, 0.6667, 0.0713], ["N", 0.3333, 0.1667, 0.0713], ["N", 0.5, 0.5, 0.0713], ["N", 0.6667, 0.8333, 0.0713], ["N", 0.5, 0.0, 0.0713], ["N", 0.6667, 0.3333, 0.0713], ["N", 0.8333, 0.6667, 0.0713], ["N", 0.8333, 0.1667, 0.0713], ["Ga", 0.0, 0.5, 0.1144], ["Ga", 0.1667, 0.8333, 0.1144], ["Ga", 0.0, 0.0, 0.1144], ["Ga", 0.1667, 0.3333, 0.1144], ["Ga", 0.3333, 0.6667, 0.1144], ["Ga", 0.3333, 0.1667, 0.1144], ["Ga", 0.5, 0.5, 0.1144], ["Ga", 0.6667, 0.8333, 0.1144], ["Ga", 0.5, 0.0, 0.1144], ["Ga", 0.6667, 0.3333, 0.1144], ["Ga", 0.8333, 0.6667, 0.1144], ["Ga", 0.8333, 0.1667, 0.1144], ["N", 0.1667, 0.6667, 0.1285], ["N", 0.3333, 1.0, 0.1285], ["N", 0.1667, 0.1667, 0.1285], ["N", 0.3333, 0.5, 0.1285], ["N", 0.5, 0.8333, 0.1285], ["N", 0.5, 0.3333, 0.1285], ["N", 0.6667, 0.6667, 0.1285], ["N", 0.8333, 1.0, 0.1285], ["N", 0.6667, 0.1667, 0.1285], ["N", 0.8333, 0.5, 0.1285], ["N", 0.0, 0.8333, 0.1285], ["N", 1.0, 0.3333, 0.1285], ["Ga", 0.1667, 0.6667, 0.1716], ["Ga", 0.3333, 1.0, 0.1716], ["Ga", 0.1667, 0.1667, 0.1716], ["Ga", 0.3333, 0.5, 0.1716], ["Ga", 0.5, 0.8333, 0.1716], ["Ga", 0.5, 0.3333, 0.1716], ["Ga", 0.6667, 0.6667, 0.1716], ["Ga", 0.8333, 1.0, 0.1716], ["Ga", 0.6667, 0.1667, 0.1716], ["Ga", 0.8333, 0.5, 0.1716], ["Ga", 0.0, 0.8333, 0.1716], ["Ga", 1.0, 0.3333, 0.1716], ["N", 0.0, 0.5, 0.1857], ["N", 0.1667, 0.8333, 0.1857], ["N", 0.0, 0.0, 0.1857], ["N", 0.1667, 0.3333, 0.1857], ["N", 0.3333, 0.6667, 0.1857], ["N", 0.3333, 0.1667, 0.1857], ["N", 0.5, 0.5, 0.1857], ["N", 0.6667, 0.8333, 0.1857], ["N", 0.5, 0.0, 0.1857], ["N", 0.6667, 0.3333, 0.1857], ["N", 0.8333, 0.6667, 0.1857], ["N", 0.8333, 0.1667, 0.1857], ["Ga", 0.0, 0.5, 0.2288], ["Ga", 0.1667, 0.8333, 0.2288], ["Ga", 0.0, 0.0, 0.2288], ["Ga", 0.1667, 0.3333, 0.2288], ["Ga", 0.3333, 0.6667, 0.2288], ["Ga", 0.3333, 0.1667, 0.2288], ["Ga", 0.5, 0.5, 0.2288], ["Ga", 0.6667, 0.8333, 0.2288], ["Ga", 0.5, 0.0, 0.2288], ["Ga", 0.6667, 0.3333, 0.2288], ["Ga", 0.8333, 0.6667, 0.2288], ["Ga", 0.8333, 0.1667, 0.2288], ["N", 0.1667, 0.6667, 0.2429], ["N", 0.3333, 1.0, 0.2429], ["N", 0.1667, 0.1667, 0.2429], ["N", 0.3333, 0.5, 0.2429], ["N", 0.5, 0.8333, 0.2429], ["N", 0.5, 0.3333, 0.2429], ["N", 0.6667, 0.6667, 0.2429], ["N", 0.8333, 1.0, 0.2429], ["N", 0.6667, 0.1667, 0.2429], ["N", 0.8333, 0.5, 0.2429], ["N", 0.0, 0.8333, 0.2429], ["N", 1.0, 0.3333, 0.2429], ["H", 0.3333, 1.0, 0.2654], ["H", 0.1667, 0.1667, 0.2654], ["H", 0.3333, 0.5, 0.2654], ["H", 0.5, 0.8333, 0.2654], ["H", 0.6667, 0.6667, 0.2654], ["H", 0.6667, 0.1667, 0.2654], ["H", 0.8333, 0.5, 0.2654], ["H", 0.0, 0.8333, 0.2654], ["H", 1.0, 0.3333, 0.2654], ["Y", 0.3069, 0.9891, 0.934], ["Y", 0.8525, 0.0357, 0.8655], ["O", 0.1864, 0.3536, 0.6578], ["O", 0.35, 0.1892, 0.6593], ["Y", 0.0136, 0.5991, 0.9349], ["O", 0.6807, 0.8349, 0.6598], ["O", 0.1587, 0.5752, 0.9043], ["O", 0.7991, 0.309, 0.727], ["Y", 0.3056, 0.5184, 0.9322], ["Y", 0.5101, 0.8537, 0.682], ["Y", 0.4869, 0.3444, 0.8128], ["O", 0.8441, 0.2023, 0.8408], ["Y", 0.6488, 0.844, 0.7473], ["Ge", 0.0184, 0.8218, 0.8747], ["Y", 0.2941, 0.5151, 0.8052], ["O", 0.4328, 0.943, 0.9007], ["O", 0.8357, 0.6357, 0.7809], ["O", 0.3872, 0.9193, 0.8338], ["Y", 0.2661, 0.7147, 0.7499], ["O", 0.1546, 0.7953, 0.7799], ["O", 0.6415, 0.4732, 0.7087], ["O", 0.3539, 0.6984, 0.9594], ["O", 0.8795, 0.9192, 0.7813], ["O", 0.4481, 0.697, 0.8999], ["Y", 0.589, 0.1151, 0.7432], ["O", 0.463, 0.4897, 0.9591], ["O", 0.9449, 0.6776, 0.8986], ["O", 0.8704, 0.4543, 0.843], ["O", 0.636, 0.3465, 0.6565], ["O", 0.7559, 0.0385, 0.9091], ["O", 0.5094, 0.0199, 0.9577], ["O", 0.9808, 0.7666, 0.8369], ["Y", 0.3254, 0.0026, 0.6871], ["O", 0.5095, 0.0262, 0.6588], ["O", 0.9551, 0.6539, 0.7257], ["O", 0.3597, 0.3417, 0.7065], ["O", 0.1609, 0.0571, 0.7802], ["O", 0.5976, 0.2787, 0.8963], ["O", 0.1464, 0.5661, 0.839], ["Y", 0.0054, 0.853, 0.7475], ["O", 0.1337, 0.5267, 0.7764], ["Y", 0.307, 0.7398, 0.8706], ["Y", 0.7898, 0.7377, 0.8163], ["Y", 0.5022, 0.5785, 0.8691], ["O", 0.5045, 0.495, 0.6611], ["O", 0.3191, 0.1396, 0.9], ["O", 0.0427, 0.2381, 0.7833], ["Y", 0.5394, 0.8758, 0.8141], ["O", 0.3454, 0.4024, 0.8396], ["O", 0.0416, 0.23, 0.888], ["Y", 0.0155, 0.4082, 0.8726], ["Y", 0.2281, 0.2251, 0.8691], ["O", 0.3346, 0.1523, 0.8361], ["O", 0.8628, 0.6684, 0.6595], ["Y", 0.0051, 0.3436, 0.7456], ["O", 0.9373, 0.4441, 0.6583], ["O", 0.1621, 0.5475, 0.7157], ["O", 0.4418, 0.7201, 0.7769], ["Y", 0.1645, 0.1795, 0.6835], ["Y", 0.2079, 0.9438, 0.818], ["Ge", 0.0233, 0.0822, 0.7951], ["Y", 0.7556, 0.4693, 0.7474], ["O", 0.1956, 0.8871, 0.872], ["O", 0.658, 0.5846, 0.9035], ["O", 0.3938, 0.9041, 0.7212], ["O", 0.708, 0.8599, 0.8382], ["O", 0.8594, 0.6446, 0.9598], ["O", 0.0051, 0.0109, 0.6582], ["Y", 0.4786, 0.3422, 0.9298], ["O", 0.8194, 0.8387, 0.7204], ["O", 0.0213, 0.1999, 0.7143], ["O", 0.1541, 0.8042, 0.9575], ["O", 0.6775, 0.0077, 0.7138], ["O", 0.876, 0.4029, 0.9084], ["Y", 0.4522, 0.0991, 0.868], ["O", 0.8414, 0.3681, 0.7865], ["O", 0.8426, 0.1946, 0.9617], ["O", 0.9408, 0.9124, 0.8898], ["Y", 0.5411, 0.8641, 0.9316], ["O", 0.5071, 0.201, 0.7056], ["Y", 0.7429, 0.2586, 0.6793], ["O", 0.8187, 0.1429, 0.6568], ["Y", 0.7483, 0.4799, 0.8791], ["O", 0.1409, 0.3401, 0.9583], ["O", 0.339, 0.1663, 0.9597], ["O", 0.3755, 0.396, 0.7791], ["Y", 0.028, 0.6337, 0.6829], ["O", 0.1777, 0.8259, 0.66], ["Y", 0.3164, 0.515, 0.6899], ["Y", 0.7034, 0.2112, 0.93], ["O", 0.6468, 0.5368, 0.839], ["O", 0.3441, 0.6743, 0.6587], ["Y", 0.9769, 0.1499, 0.935], ["O", 0.6063, 0.2329, 0.8303], ["O", 0.6526, 0.3358, 0.9585], ["O", 0.636, 0.0031, 0.775], ["O", 0.5356, 0.2662, 0.7673], ["Ge", 0.7797, 0.2952, 0.8217], ["Y", 0.7025, 0.6701, 0.6863], ["Y", 0.8088, 0.7662, 0.9316], ["O", 0.1824, 0.0284, 0.7183], ["Ge", 0.5057, 0.3446, 0.6828], ["O", 0.0357, 0.062, 0.8337], ["Y", 0.3366, 0.2311, 0.7486], ["Y", 0.0117, 0.5887, 0.8046], ["O", 0.6783, 0.8182, 0.9587], ["Y", 0.854, 0.0184, 0.6889], ["O", 0.423, 0.6803, 0.8385], ["O", 0.9806, 0.9794, 0.9569], ["O", 0.3573, 0.4053, 0.8992], ["O", 0.5123, 0.6951, 0.7121]]}, "definitions": "The barrier for holes is the channel's valence edge less the insulator's, and that for electrons is the insulator's conduction edge less the channel's. By our own rule, the glass's valence edge passes over one filled level for every 20 anions, which in oxides usually puts it 0.2 to 0.7 eV under the highest, and with nitrogen can put it further. Its conduction edge passes over up to as many empty levels that are spread over fewer than ten atoms.", "run_times": ["r²SCAN and HSE06 on the channel's crystal (4 atoms): 11 s on 16 vCPUs (Intel Xeon).", "melt, quench and vibrations of the glass with PET-MAD, 6 runs (102 atoms): 1,871 to 2,414 s each on 4 vCPUs (AMD EPYC).", "r²SCAN relaxation of the glass in the DFT code, 6 runs (102 atoms): 98 to 624 s each on 16 vCPUs (AMD EPYC, Intel Xeon).", "levels of the glass in the DFT code, once with HSE06 and twice with dielectric-dependent PBE0, 6 runs (102 atoms): 243 to 531 s each on 16 vCPUs (AMD EPYC, Intel Xeon).", "melt and quench of the insulator on the channel with PET-MAD, 10 runs (279 atoms): 704 to 1,268 s each on 16 vCPUs (AMD EPYC, Intel Xeon).", "r²SCAN relaxation of the stack in the DFT code, 10 runs (369 atoms): 360 to 1,029 s each on 16 vCPUs (Intel Xeon)."]}